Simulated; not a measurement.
{"formula": "LaRhGa11", "space_group": "C2/m", "property": "Bader charges", "method": {"name": "r²SCAN, with Bader's analysis of the density", "program": "our DFT code", "known_error": "In our tests on over 100 crystals, our DFT code's and VASP's mean charges of an element differed by 0.01 e in the median, and by about 0.3 e at most, in perchlorates, where our DFT code's match a calculation with all the electrons."}, "notes": ["Sites are numbered by element in the order of the structure's list, and are given only where an element's atoms differ by 0.05 e or more.", "A Bader charge is not an oxidation state: in a salt it's usually smaller, and in an alloy it also counts how the atoms share the space.", "Our own script averages the atoms' charges, and gives any maximum of the density on a bond between two like atoms of a non-metal or metalloid to those atoms.", "Electrons between the atoms, as in an electride, count as an atom's unless the density has a maximum there."], "structure": {"cell": {"a": 5.161, "b": 12.209, "c": 7.849, "beta": 108.28}, "sites": [["La", "2a", 0, 0, 0], ["Rh", "2d", 0, 0.5, 0.5], ["Ga", "2c", 0, 0, 0.5], ["Ga", "4e", 0.25, 0.25, 0], ["Ga", "8j", 0.1224, 0.3885, 0.2389], ["Ga", "8j", 0.2027, 0.1747, 0.3682]], "relaxed_in": "r²SCAN", "starting_structure": "a calculated one from the Alexandria database"}, "values": {"mean_charges_e": {"La": 1.47, "Rh": -0.87, "Ga": -0.05}, "charges_of_unlike_sites_e": {"Ga1": 0.06, "Ga2": -0.13, "Ga3": -0.14, "Ga4": 0.04}, "mean_basin_volumes_Å3": {"La": 23.5, "Rh": 18.8, "Ga": 17.5}}, "ground_state": {"method": "r²SCAN", "program": "our DFT code", "energy_above_hull_meV_per_atom": 134, "magnetic_order": "none"}, "run_times": {"this_property": ["Our DFT code, r²SCAN single point with Bader charges (13 atoms, 375 k-points): 29 s on 16 vCPUs (Intel Xeon)."]}}